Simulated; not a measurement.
{"material": "amorphous Sn₇₂Si₂₈ oxide", "nominal_atomic_percent": {"O": 66.67, "Si": 9.33, "Sn": 24.0}, "how_its_cells_were_made": "The learned potential PET-MAD-S 1.6 cooled 6 melts of about 100 atoms (starting temperature 3400 to 4000 K) at 76 to 87 K/ps, with its pressure corrected to DFT's, to 45% of their starting temperature, and then to 300 K in a few ps. VASP, in r²SCAN+rVV10 without spin, then relaxed each glass's atoms and volume at 0 K. Springs kept the hot anions from pairing. So fast a quench leaves more disorder than a real glass has, and the composition may really crystallise or unmix.", "cell": "Number 1 of 6. One cell's values scatter about the glass's.", "atoms_in_the_cell": {"O": 66, "Si": 9, "Sn": 24}, "structure": {"method": "A learned potential's quench, last relaxed in r²SCAN+rVV10 by our DFT code.", "cubic_cell_side_angstrom": 11.282, "positions_angstrom": {"O": [[1.29, 10.63, 3.99], [9.79, 10.81, 4.5], [6.72, 2.16, 3.3], [9.13, 2.09, 4.57], [3.83, 10.3, 4.24], [2.25, 4.77, 4.25], [2.63, 1.49, 0.39], [0.76, 10.63, 7.74], [4.94, 11.05, 7.93], [5.6, 5.95, 3.84], [5.49, 2.56, 7.81], [7.22, 0.85, 8.78], [9.19, 8.24, 11.15], [5.22, 0.83, 5.38], [1.42, 6.8, 6.44], [9.75, 6.07, 1.5], [10.97, 1.27, 9.05], [7.63, 8.53, 4.84], [6.94, 10.71, 3.6], [9.49, 10.74, 10.46], [2.81, 10.46, 1.63], [11.16, 3.57, 5.47], [7.02, 3.41, 9.41], [2.48, 1.87, 3.16], [2.46, 0.48, 6.04], [3.83, 7.07, 2.04], [6.71, 4.28, 1.31], [2.24, 9.11, 5.91], [10.85, 8.25, 8.84], [4.79, 7.58, 8.78], [10.57, 1.33, 6.51], [4.24, 5.65, 6.75], [11.19, 4.18, 2.64], [9.17, 0.61, 2.21], [9.73, 3.43, 10.64], [5.26, 8.5, 6.34], [7.83, 1.76, 0.26], [10.7, 6.36, 4.02], [4.83, 9.58, 11.17], [2.64, 2.02, 8.48], [0.23, 1.1, 0.24], [8.8, 3.32, 6.92], [2.77, 10.74, 9.99], [8.11, 5.94, 10.69], [10.72, 8.74, 5.65], [6.27, 4.01, 5.38], [8.65, 4.76, 3.53], [7.11, 10.57, 6.54], [1.26, 7.99, 3.06], [5.18, 1.51, 10.39], [7.38, 7.27, 1.63], [7.51, 10.14, 1.18], [8.45, 8.13, 7.47], [9.47, 10.6, 7.71], [9.45, 8.77, 2.67], [7.07, 5.81, 7.82], [0.11, 10.17, 1.76], [3.57, 2.82, 5.55], [5.05, 0.77, 1.91], [2.44, 8.26, 8.29], [2.23, 7.99, 11.06], [4.66, 3.72, 3.28], [3.44, 7.1, 4.59], [5.45, 8.55, 3.44], [0.0, 1.47, 3.24], [7.0, 9.51, 8.97]], "Si": [[4.63, 7.16, 3.43], [10.04, 5.31, 2.93], [8.59, 6.84, 0.64], [10.8, 0.32, 7.71], [6.15, 2.01, 9.26], [2.48, 10.49, 5.09], [6.53, 10.83, 8.08], [9.88, 2.68, 5.91], [9.8, 0.94, 3.67]], "Sn": [[2.57, 8.5, 1.59], [7.37, 8.81, 2.85], [4.55, 1.78, 3.72], [3.57, 8.82, 9.83], [1.33, 6.5, 4.49], [5.66, 10.1, 5.04], [7.92, 4.01, 11.13], [0.72, 8.64, 7.31], [8.85, 9.54, 5.99], [9.12, 9.08, 9.2], [4.27, 4.63, 5.08], [6.97, 3.99, 7.23], [9.53, 9.95, 1.02], [6.49, 7.65, 7.78], [3.89, 1.42, 7.01], [1.38, 0.58, 1.92], [6.75, 4.2, 3.28], [1.66, 1.11, 9.89], [4.15, 0.15, 0.2], [7.1, 0.75, 1.94], [9.71, 1.49, 10.73], [3.48, 7.47, 6.74], [11.1, 9.31, 3.69], [1.06, 3.17, 3.92]]}}, "density": {"method": "The volume that VASP's r²SCAN+rVV10 gave after the learned potential's quench.", "known_error": "It was 4% from the measured density (root mean square) in 45 oxide glasses and dense films.", "g_per_cm3": 4.81}, "thermal_conductivity": {"method": "Calculated by the harmonic theory of Allen and Feldman, in r²SCAN+rVV10 without spin, by our plane-wave PAW DFT code. That relaxed the cell's atoms again at its volume, to 0.003 eV/Å, and found its force constants by perturbation theory, at 500 eV and Γ. They were interpolated to 4×4×4 wavevectors, with the long-ranged forces of the Born charges. A mode's diffusivity sums its couplings to the others by the heat flux, and we gave that sum's delta function a Gaussian's standard deviation of 1.2 meV, which is four spacings of the lower half of the modes. The modes have Bose–Einstein statistics, and the structure is frozen at every temperature. Anharmonicity, the long free paths of sound waves, any electrons' heat and a film's interfaces are left out.", "known_error": "It usually reads low, and it failed its check on films. For about 55 bulk oxide glasses at room temperature, it gave a median 0.8 of the measured value, and 0.65 to 1.1 for eight in ten. About a quarter of those were measured as diffusivities, which we multiplied by our own heat capacities. For 19 oxide and nitride films the median was 0.8 too, but that range was 0.5 to 1.6, and it predicted the changes between one laboratory's films no better than assuming none. In–Zn and In–Ga–Zn oxides read 0.45 to 0.75, and no oxide of Hf or Zr could be checked. Other temperatures are nearly unchecked, and the cold values can be much lower still, as Si₃N₄'s was at 100 K.", "at_300_k_w_per_m_k": 0.544, "along_x_y_and_z_at_300_k_w_per_m_k": [0.593, 0.48, 0.56], "by_temperature_w_per_m_k": {"100 K": 0.315, "150 K": 0.407, "200 K": 0.469, "250 K": 0.513, "300 K": 0.544, "400 K": 0.584, "500 K": 0.607, "600 K": 0.622}}, "dielectric_response": {"method": "Perturbation theory in r²SCAN+rVV10 by our DFT code, on a shifted 2×2×2 mesh, with the ions' part from the harmonic modes at Γ. One soft mode can dominate that part in a cell.", "known_error": "These weren't themselves checked against measurements. In 356 oxide cells both constants were a median 2% above those of a method in VASP, whose static constant erred by about 25% against measured oxides. That one was 1.6 to 1.8 times too high for five of nine films with much La or Zr, and only 0.4 to 0.6 of the four highest measured constants, those of Nb₂O₅, SrTa₂O₆, LaLuO₃ and a bismuth borate.", "electronic_dielectric_constant": 3.3, "static_dielectric_constant": 9.63, "mean_born_charges_e": {"O": -1.87, "Si": 3.28, "Sn": 3.9}}, "run_times": ["r²SCAN+rVV10 relaxation, perturbation theory with a field and Allen–Feldman sums in our DFT code (99 atoms): 582 s on 16 vCPUs (AMD EPYC)."]}